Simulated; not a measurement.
{"formula": "C4H9ClN2", "space_group": "C2/c", "property": "effective masses", "method": {"name": "r²SCAN+rVV10 without spin–orbit coupling or phonons, as the bare bands' conductivity masses, averaged over each edge's carriers at 300 K", "program": "The DFT code and BoltzTraP2 26.3.1"}, "notes": ["A carrier's mass is the harmonic mean over directions.", "The distance to the next band is the least at one k-point, among the states within 0.1 eV of the edge.", "A density-of-states mass gives the effective density of states at 300 K, and can lie under the conductivity mass where a band isn't parabolic.", "Coordinates of k are in the reciprocal axes of the conventional cell.", "The remaining notes are on the crystal's structure and ground state.", "In a crystal of molecules, the gap in r²SCAN+rVV10 was typically 35 to 45% narrower than by G₀W₀ in our tests."], "structure": {"cell": {"a": 11.5, "b": 10.603, "c": 10.693, "beta": 117.63}, "sites": [["C", "8f", 0.1087, 0.0007, 0.4352], ["C", "8f", 0.1356, 0.1245, 0.5149], ["C", "8f", 0.1856, 0.0998, 0.4087], ["C", "8f", 0.224, 0.1257, 0.667], ["H", "8f", 0.0081, 0.0155, 0.8574], ["H", "8f", 0.0541, 0.1892, 0.4841], ["H", "8f", 0.1113, 0.4437, 0.1693], ["H", "8f", 0.1073, 0.2501, 0.7012], ["H", "8f", 0.1383, 0.1542, 0.3121], ["H", "8f", 0.1426, 0.5026, 0.3346], ["H", "8f", 0.1604, 0.0821, 0.9939], ["H", "8f", 0.2099, 0.4149, 0.5516], ["H", "8f", 0.248, 0.1977, 0.8534], ["N", "8f", 0.1676, 0.4427, 0.2761], ["N", "8f", 0.1907, 0.1968, 0.7465], ["Cl", "8f", 0.0737, 0.3566, 0.9448]], "relaxed_in": "r²SCAN+rVV10", "starting_structure": "a measured one from the Crystallography Open Database"}, "values": {"electron_mass_mₑ": 6.3, "electron_masses_by_direction_mₑ": {"at 6° from the normal to the bc plane": 3.5, "at 6° from c": 8.0, "along b": 14}, "electron_density_of_states_mass_mₑ": 8.2, "effective_density_of_conduction_states_at_300_K_per_cm3": 5.8e+20, "conduction_bottom_at": "near k = (0, 0.67, 0)", "distance_to_the_next_conduction_band_eV": 0.0, "hole_mass_mₑ": 13, "hole_masses_by_direction_mₑ": {"at 3° from the normal to the bc plane": 12, "at 3° from c": 13, "along b": 14}, "hole_density_of_states_mass_mₑ": 8.5, "effective_density_of_valence_states_at_300_K_per_cm3": 6.3e+20, "valence_top_at": "Γ", "distance_to_the_next_valence_band_eV": 0.0}, "ground_state": {"method": "r²SCAN+rVV10", "program": "dft", "energy_above_hull_meV_per_atom": 134, "magnetic_order": "none"}, "notes_on_the_results": {"on_the_method": {"known_error": "We have no test on crystals of molecules or on bands as narrow as its electrons' and holes', whose masses depend strongly on the functional, and whose real carriers often hop as small polarons."}}, "run_times": {"this_property": ["r²SCAN+rVV10 single point with band energies, 6 runs (64 atoms, 18 k-points): from 6 s (bands at 1 k-point) to 47 s (bands at 320 k-points) on 16 vCPUs, summing to 3.1 min.", "BoltzTraP2, band interpolation and Boltzmann transport (64 atoms, 12 bands, 442 irreducible k-points): 9 s on 4 vCPUs (Intel Xeon).", "Together these used 50 vCPU-minutes."]}}